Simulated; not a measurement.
{"formula": "SrBi2O6", "space_group": "P-31m", "property": "the gap's shift by zero-point motion and by warming, and its slope", "method": {"name": "the gap with temperature, starting from the crystal as relaxed in r²SCAN", "program": "VASP 6.6.1; our DFT code; the learned potential PET-OMAD; the learned potential PET-MAD", "settings": {"functional": "r2SCAN"}, "run_in": "r²SCAN", "by_quantity": ["band gap: r²SCAN's gap plus its shift to 300 K, by r²SCAN's harmonic phonons, and in part a learned potential's expansion of a structure that it relaxed and DFT didn't", "slope of the gap with temperature, zero-point shift of the gap: r²SCAN's harmonic phonons, and in part a learned potential's expansion of a structure that it relaxed and DFT didn't"], "in_general": "Second-order perturbation theory (Allen, Heine and Cardona, non-adiabatic) shifts the ground state's band edges by PBEsol's or r²SCAN's harmonic phonons, corrected for long polar waves. Thermal expansion comes from a learned potential, which relaxes the crystal itself, and its effect from the ground state's method. Anharmonicity, spin–orbit coupling and excitons are omitted. PBE's zero-point shifts mostly lie within 25% of measured ones (Miglio and others, 2020), and slopes are usually too gentle. A run that names no functional takes r²SCAN where the tool allows that for the crystal, and otherwise PBEsol. In our tests on 15 crystals, r²SCAN's zero-point shifts were 40% over measured ones at the median. PBEsol's shifts are ABINIT's or Quantum ESPRESSO 7.5's, with our own pseudopotentials. r²SCAN's are VASP's, from displaced supercells. Our scripts join the sums and work out α, the expansion, supercells' force constants and, outside ABINIT, the longest waves."}, "caution": "Some of these results are doubtful; see the notes after them.", "structure": {"cell": {"a": 5.571, "c": 5.369}, "sites": [["Sr", "1a", 0, 0, 0], ["Bi", "2d", "1/3", "2/3", 0.5], ["O", "6k", 0.3706, 0, 0.2831]], "relaxed_in": "r²SCAN", "starting_structure": "a measured one from the Crystallography Open Database"}, "values": {"zero-point_shift_of_the_gap_with_r²SCAN's_phonons_in_meV": -439, "shift_of_the_gap_at_300_K_from_the_static_crystal's_with_r²SCAN's_phonons_in_meV": -614, "change_of_the_gap_with_temperature_near_300_K_with_r²SCAN's_phonons_in_meV/K": -0.992, "change_of_the_gap_with_temperature_near_300_K_at_a_fixed_lattice_with_r²SCAN's_phonons_in_meV/K": -0.935, "zero-point_shift_of_the_gap_at_a_fixed_lattice_with_r²SCAN's_phonons_in_meV": -404, "shift_of_the_gap_at_300_K_at_a_fixed_lattice_with_r²SCAN's_phonons_in_meV": -575, "band_gap_at_300_K_with_r²SCAN's_phonons_in_eV": 1.16, "Fröhlich_coupling_α_of_the_more_strongly_coupled_carrier_with_r²SCAN's_phonons": 5.5}, "notes_on_the_results": {"notes": ["The gap with temperature, by the non-adiabatic theory of Allen, Heine and Cardona in VASP, with r²SCAN's electrons and harmonic phonons in the ground state's own cell. Between the ground state's band edges this calculation has a gap of 1.74 eV.", "At a fixed lattice, zero-point motion moves the valence edge (at a point near k = (0.33, 0.33, 0.24)) by +281 meV and the conduction edge (at Γ) by −123, and so the gap by −404. At 300 K these are +408, −167 and −575 meV.", "For comparison, the long-range field of polar phonons alone would bind a hole by 285 meV (α = 5.5, with ⟨√m⟩² = 4.6 electron masses), and an electron by 86 meV (α = 1.7, with ⟨√m⟩² = 0.42 electron masses). That is Fröhlich's αħω, with ε∞ = 4.0, ε₀ = 10.8 and a mean polar phonon of 51 meV. The Born charges and ε∞ are by perturbation theory in our DFT code, with r²SCAN.", "The phonons' mean energy is 39 meV. The atoms' root mean square displacements along one axis at 0 and 300 K are, in pm: O 5.9 and 9.8; Sr 4.2 and 9.2; Bi 2.9 and 7.6.", "The thermal expansion is by the quasi-harmonic approximation to first order, in the learned potential PET-OMAD, on a structure that the potential relaxed and DFT didn't. Put on the ground state's own cell, it changes the volume by +0.71% at 0 K and +1.26% at 300 K, by which temperature it has changed a by +0.24% and c by +0.76%. In r²SCAN that moves the gap by −35 and −39 meV, with a slope of −0.057 meV/K near 300 K. A second learned potential, PET-MAD, gives its own expansion, likewise of a structure that it relaxed, by which the gap in r²SCAN moves by −31 and −33 meV, with a slope of −0.041 meV/K. Such potentials' expansions are typically 10 to 20% off measurement, and they often err on which axis expands more.", "In all, the gap lies −439 meV from the static crystal's at 0 K, and −614 meV at 300 K. Near 300 K it changes by −0.992 meV/K: −0.935 by vibrations and −0.057 by expansion. With r²SCAN's static gap of 1.77 eV, that leaves 1.16 eV at 300 K.", "The phonons were calculated in one supercell, of 54 atoms and with one wave vector for its electrons, and interpolated to a mesh of 18×18×16, with a correction for longer polar waves. Halving that mesh moves the shifts at 0 and 300 K by 11 and 7 meV, and the slope by 0.02 meV/K. The sum's broadening, of 20 meV, makes the polar phonons' part of the slope a tenth or two too steep. Spin–orbit coupling is left out, which with Bi can change an edge and its shift."], "on_the_method": {"caveats": ["A second learned potential, PET-MAD, gives its own expansion, likewise of a structure that it relaxed, by which the gap in r²SCAN moves by −31 and −33 meV, with a slope of −0.041 meV/K. Such potentials' expansions are typically 10 to 20% off measurement, and they often err on which axis expands more."]}}, "run_times": {"this_calculation": ["Our DFT code, r²SCAN single point, 8 runs (9 atoms): from 5 s (5×5×5 k-mesh) to 6 s (7×7×7 k-mesh) on 4 vCPUs (AMD EPYC), summing to 45 s.", "Our DFT code, r²SCAN DFPT permittivity and Born charges with their ground state (9 atoms, 5×5×5 k-mesh, 5×5×5 k-mesh for the density and further k-points of its own for the field's response): 9 s on 16 vCPUs (AMD EPYC).", "The learned potential PET-OMAD, relaxation, and quasi-harmonic phonons in supercells (9-atom unit cell): 2.1 min on 4 vCPUs (AMD EPYC).", "Our DFT code, r²SCAN single point with band energies, 7 runs (9 atoms, 80 k-points, bands at 40 k-points): 4 to 6 s each on 4 vCPUs (AMD EPYC), summing to 37 s.", "The learned potential PET-MAD, relaxation, and quasi-harmonic phonons in supercells (9-atom unit cell): 2.7 min on 4 vCPUs (AMD EPYC)."]}}